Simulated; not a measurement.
{"formula": "Hf2N2Te", "space_group": "P-3m1", "property": "band gap", "method": {"name": "HSE06, without phonons or spin–orbit coupling, but for the values that name the coupling", "program": "dft", "known_error": "In our tests HSE06 closed several narrow gaps, of up to 0.3 eV, and an optical one of 0.75 eV. A zero can also be false where the real crystal has a lower symmetry."}, "notes": ["The calculation keeps the crystal's symmetry, so it could miss a gap that needs orbitals or charges to order, or atoms to pair."], "caution": "The crystal's structure or ground state is in some doubt; see the notes after the results.", "structure": {"cell": {"a": 3.661, "c": 7.043}, "sites": [["Hf", "2d", "1/3", "2/3", 0.3197], ["N", "2d", "1/3", "2/3", 0.6252], ["Te", "1a", 0, 0, 0]], "relaxed_in": "r²SCAN", "starting_structure": "a calculated one from the Alexandria database"}, "values": {"band_gap_eV": 0.0, "band_gap_with_spin_orbit_eV": 0.0}, "ground_state": {"method": "r²SCAN", "program": "dft", "energy_above_hull_meV_per_atom": 13, "band_gap_eV": 0.0, "band_gap_with_spin_orbit_eV": 0.0, "magnetic_order": "none"}, "notes_on_the_results": {"notes": ["The valence and conduction bands overlap, by at least 0.44 eV.", "When HSE06 is made self-consistent with spin–orbit coupling, any gap is still under 0.05 eV.", "The remaining notes are on the crystal's structure and ground state.", "The crystal lies 13 meV per atom above another structure of this formula, one from Alexandria in space group Immm."]}, "run_times": {"this_property": ["HSE06 single point with band energies (5 atoms, 243 k-points, bands at 2 k-points): 17 s on 16 vCPUs (AMD EPYC).", "HSE06+SOC single point with band energies (5 atoms, 243 k-points, bands at 1 k-point): 85 s on 16 vCPUs (AMD EPYC).", "Together these used 27 vCPU-minutes."]}}